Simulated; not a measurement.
{"formula": "SrAlNbO5", "space_group": "C2/c", "property": "surface energy and band edges", "of": {"face": "(1 1 0)", "terminations": ["Al, with O at 0.08 Å beneath it as cut", "Sr, with O at 0.18 Å beneath it as cut"]}, "method": {"name": "r²SCAN on a slab, with HSE06 for the band edges that are marked so", "program": "dft", "known_error": "In our tests on ten faces, ionisation energies were on average 0.4 eV off in HSE06 and 0.8 in r²SCAN, and up to 1.1 and 1.7 too low (MgO), and seven faces' affinities 0.3 and 0.4 eV off on average, and up to 0.9 and 1.2; the surface energy is untested."}, "notes": ["The band edges are the crystal's own, and leave out the face's states in the gap, which either side may hold.", "The cut breaks 14.6 Sr–O (2.44 to 2.72 Å), 2.4 Al–O (1.77 Å) and 2.4 Nb–O (1.99 Å) bonds per nm², besides 2.4 Sr–O (3.49 Å) contacts, for the two new faces together.", "The slab's two sides differ, so its energy and stress are their means, and any pair of numbers is in the order of the terminations.", "The slab is bare and stoichiometric. A learned potential (PET-OMat) chose its cut and starting positions, from which r²SCAN relaxed it, with its middle held. A reconstruction may have been missed.", "The remaining notes are on the crystal's structure and ground state.", "In a wide-gap oxide of Ti, V, Nb, Ta, Mo or W, the gap in r²SCAN is typically 0 to 15% below the measured edge of absorption, by our tests."], "caution": "Some of these results are doubtful; see the notes after them.", "values": {"mean_surface_energy_J_per_m2": 1.11, "ionisation_energy_eV": [8.67, 4.33], "electron_affinity_eV": [4.98, 0.63], "ionisation_energy_hse06_eV": [9.49, 5.04], "electron_affinity_hse06_eV": [4.75, 0.31], "filled_surface_states_above_valence_top_eV": 0.41, "mean_tensile_surface_stress_averaged_over_directions_N_per_m": -0.2, "outer_atoms_move_out_from_slab_middle_A": [{"Al": -0.91}, {"Sr": -0.43}]}, "structure": {"cell": {"a": 6.871, "b": 9.131, "c": 7.438, "beta": 114.37}, "sites": [["Sr", "4e", 0, 0.3313, 0.25], ["Al", "4e", 0, 0.6863, 0.25], ["Nb", "4a", 0, 0, 0], ["O", "4e", 0, 0.0639, 0.25], ["O", "8f", 0.0941, 0.2031, 0.6068], ["O", "8f", 0.1978, 0.4355, 0.9063]], "relaxed_in": "r²SCAN", "starting_structure": "a calculated one from the Alexandria database", "slab": {"atoms": 48, "thickness_A": 15.5, "surface_cell": {"a": 5.71, "b": 7.44, "gamma": 104.4}}}, "ground_state": {"method": "r²SCAN", "program": "dft", "energy_above_hull_meV_per_atom": 21, "magnetic_order": "none"}, "notes_on_the_results": {"notes": ["Relaxing forms new Al–O bonds of 1.82 Å in place of severed ones.", "It moves Al atoms by up to 1.3 Å, so the values are of a face that has rearranged, and may no longer end as it was cut."]}, "run_times": {"this_property": ["The learned potential PET-OMat, first guess at the structure, which DFT may not use (16 atoms): 10 s on 4 vCPUs (AMD EPYC).", "The learned potential PET-OMat, screening and relaxations of candidate slabs, 3 runs (at most 128 atoms): from 2.2 min (1 face) to 23 min (14 faces) on 16 vCPUs (AMD EPYC), summing to 28 min.", "r²SCAN relaxation in a fixed cell, 6 runs (cell with vacuum): from 27 s (32 atoms, 9 k-points, 6 steps) to 2.2 min (144 atoms, 4 k-points, 8 steps) on 16 vCPUs (Intel Xeon), summing to 7.8 min.", "r²SCAN single point, 9 runs (cell with vacuum): from 24 s (96 atoms, 2 k-points) to 93 s (144 atoms, 6 k-points) on 16 vCPUs (Intel Xeon), summing to 6.8 min.", "r²SCAN single point, 4 runs: from 19 s (16 atoms, 60 k-points) to 59 s (16 atoms, 84 k-points) on 4 vCPUs (Intel Xeon), summing to 2.4 min.", "r²SCAN single point with band energies, 3 runs (cell with vacuum): from 98 s (48 atoms, 12 k-points, bands at 29 k-points) to 3.4 min (144 atoms, 6 k-points, bands at 12 k-points) on 16 vCPUs (Intel Xeon), summing to 7.2 min.", "r²SCAN single point with band energies, 2 runs (16 atoms, bands at 1 k-point): 17 s (24 k-points) and 19 s (45 k-points) on 4 vCPUs (Intel Xeon).", "HSE06 single point with band energies (16 atoms, 24 k-points, bands at 2 k-points): 11 s on 16 vCPUs (Intel Xeon).", "HSE06 single point, 3 runs (cell with vacuum): from 67 s (32 atoms, 6 k-points) to 2.6 min (96 atoms, 2 k-points) on 16 vCPUs (Intel Xeon), summing to 5.8 min.", "Together these used 15 vCPU-hours.", "These runs were for 3 cuts of its faces together."]}}